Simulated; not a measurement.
{"formula": "Ir2ZnB2", "space_group": "I4/mmm", "property": "electron–phonon coupling and superconductivity", "method": {"name": "Harmonic phonons and their coupling to the electrons by linear response in PBEsol, with spin–orbit coupling, and then the isotropic Eliashberg equations, with an assumed μ* of 0.13, the conventional value (arXiv:cond-mat/9604124), which we take at the phonons' root mean square energy", "program": "dft", "known_error": "In our tests on 11 heavy superconductors it gave 0.4 to 3.4 times the measured transition temperatures, and typically 0.8 times."}, "notes": ["The mesh of phonons stands for a supercell 12 Å wide. The electrons' smearing of 0.4 eV, with which the phonons were calculated, can hide a weak charge-density wave. For the sums over the Fermi surface, the phonons and their coupling were interpolated onto a much denser mesh.", "A transition temperature of zero means that none was found down to 0.1 K.", "It's in PBEsol since we don't run r²SCAN's linear response with spin–orbit coupling."], "caution": "Some of these results are doubtful; see the notes after them.", "values": {"electron_phonon_coupling_lambda": 0.09, "lambda_by_the_element_that_moves": {"Ir": 0.06, "Zn": 0.01, "B": 0.02}, "three_lowest_branches_share_of_lambda_percent": 46, "most_strongly_coupled_share_of_the_zone_that_gives_half_of_lambda_percent": 12, "superconducting_temperature_K": 0.0, "superconducting_temperature_at_other_mu_star_K": {"0.10": 0, "0.16": 0}, "superconducting_temperature_anisotropic_K": 0.0, "sommerfeld_coefficient_with_phonon_enhancement_mJ_per_K2_per_mol_of_formula_units": 1.4, "states_of_both_spins_at_fermi_level_per_eV_per_atom": 0.11, "plasma_energy_eV": 2.5, "root_mean_square_fermi_speed_1e6_m_per_s": 0.49, "coupling_weighted_logarithmic_mean_phonon_energy_meV": 17, "coupling_weighted_root_mean_square_phonon_energy_meV": 37, "lambda_times_mean_square_phonon_energy_meV2": 130, "phonon_energy_below_which_half_of_lambda_lies_meV": 15, "highest_phonon_energy_meV": 92}, "structure": {"cell": {"a": 2.967, "c": 12.607}, "sites": [["Ir", "4e", 0, 0, 0.3729], ["Zn", "2a", 0, 0, 0], ["B", "4d", 0, 0.5, 0.25]], "relaxed_in": "r²SCAN", "starting_structure": "a measured one from the Crystallography Open Database"}, "ground_state": {"method": "r²SCAN", "program": "dft", "energy_above_hull_meV_per_atom": 0, "magnetic_order": "none"}, "notes_on_the_results": {"notes": ["The values aren't for the structure given, but for the one to which it relaxes again in PBEsol without spin–orbit coupling, where its volume is 1.2% smaller.", "The density of states is averaged over much less than 0.1 eV, and a mean over that range differs from it.", "With an eighth of the points on the mesh for the Fermi surface, λ comes out 2% higher. The full mesh's density of states is within 3% of the converged one. The phonons' own mesh wasn't refined. The phonons were calculated directly at none of the wavevectors that would double the primitive cell, so an instability there could be missed."]}, "run_times": {"this_property": ["PBEsol single point, 2 runs (5 atoms): 5 s (243 k-points) and 5 s (1,600 k-points) on 4 vCPUs (Intel Xeon).", "PBEsol relaxation (5 atoms, 675 k-points, 9 steps): 19 s on 4 vCPUs (Intel Xeon).", "PBEsol+SOC DFPT electron–phonon coupling with its ground state, Boltzmann resistivity and Eliashberg equations (5 atoms, 675 k-points, 25-point q-mesh, 12,800-point fine k- and q-mesh): 70 min on 60 vCPUs (Intel Xeon).", "Together these used 70 vCPU-hours."]}}